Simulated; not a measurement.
{"defect": "interstitial H", "place": "0.4 Å into the monolayer MoS₂ from interface 1, monolayer MoS₂ under amorphous Al₂O₃", "stack": "amorphous Al₂O₃ on monolayer MoS₂", "series": ["interstitial H in a stack of amorphous Al₂O₃ on monolayer MoS₂, by its depth at interface 1, monolayer MoS₂ under amorphous Al₂O₃"], "model": "The clean cell has 210 atoms and is 12.7 × 11.0 Å in the plane. It repeats 6 Å of monolayer MoS₂ and 13 Å of amorphous Al₂O₃, with no vacuum. The periodic stack alternates unstrained monolayer MoS₂ with amorphous Al₂O₃, whose outermost O atoms are 11 Å apart, across van der Waals gaps. The oxide's faces have 2.9 hydroxyl groups per nm². The oxide was melted and quenched alone, between flat walls, on the learned potential NEP89, and then annealed on the learned potential PET-MAD, while a restraint kept the film from polarising along the normal. This one was chosen from 8 that r²SCAN+rVV10 relaxed, by their energies, gaps, built-in fields and odd coordinations. r²SCAN+rVV10 aged it by keeping whichever of 168 local disturbances lowered it, and relaxed its atoms and its period. It is one model of many possible local structures. The disorder of so small a cell leaves a built-in field of about 0.4 V/nm in the film, in HSE06, which shifts its levels with depth.", "method": "Plane-wave PAW DFT in our DFT code, with waves that fade out about a cutoff of 510 eV and end at 561, the one k-point (¼, ¼, ¼) and 0.01 eV of Gaussian smearing. The meta-GGA r²SCAN and the screened hybrid HSE06 each relaxed all the atoms, at a fixed lattice. In this stack r²SCAN has rVV10 and HSE06 has D3(BJ), and the others have no dispersion. In the model that corrects for periodic images, the sheet has its bulk crystal's permittivities over one layer's spacing, and a further 0.6 Å of vacuum, with smoothed edges, parts it from the insulator on each side. That width was fitted to the far atoms' potentials in 58 charged states of such stacks with glasses, and in five with h-BN. The learned potential PET-MAD, which knows no charge, relaxed 70 starts near this site and proposed 26 forms. Rough neutral single points, and then the relaxed states' orbitals, suggested which charges could be stable with the Fermi level between about -0.6 and 3.7 eV on HSE06's scale below. No charge past ±4 was tried, nor past ±2 in a cell that differs from the clean one only by an O atom or an added H. r²SCAN relaxed the likeliest forms, and some that were built by rule, with the charge +1, 0 or −1. In each charge that it held, it also relaxed any new form among the lowest two that another learned potential found from those forms and 32 or more distortions. That search had two rounds, whose starts and forms are counted together, repeats included. The second had more and other distortions, and handed up to twice as many forms to r²SCAN. HSE06 relaxed the lowest of them and further starts, with the charge +1, 0 or −1. Each charge's lowest state was then solved again, in every functional, with a free spin and a search for lower electronic states. A charge counts only if it stays at the defect. Its periodic images are removed by this study's own solution of Komsa and Pasquarello's model, with a Gaussian charge and a fitted dipole between layers of calculated permittivity, lined up at the far atoms. As a check, HSE06 relaxed each state again in a cell of twice the area, without that search. A layer's band edges are calculated apart, in the same functional on a k-mesh, and lined up by the potential at its inner atoms. They are the bulk material's, and lack a thin layer's confinement, though a monolayer's are those of the lone sheet. A crystal's have r²SCAN's shift from spin–orbit coupling, which nothing else has, and a glass's lie in the tails of its bands. No energy has vibrations or temperature.", "known_errors": "Against 10 measured levels of dangling bonds at Si and SiC under SiO₂, HSE06 was 0.58 eV off on average (28% of the gap). That failed our check, as it did no better between like cases than predicting no change. On Si its +1/0 levels were on average 0.31 eV too low (28%), and its 0/−1 levels 0.13 eV too high (12%). On SiC those of a C adatom over a second-layer C, which may not be the measured centre, were 2.01 eV too high (62%). Against 46 measured levels of main-group defects in bulk crystals, placed in the middle of such stacks' channels, HSE06 gave a value for 43, and was 0.13 eV off on average (7% of the gap). That missed our marks, but beat predicting no change between like cases. Against 24 measured levels of transition metals placed likewise, HSE06 was 0.18 eV off on average (13% of the gap). That passed our check. Against 9 measured levels in insulators, which are less surely assigned, HSE06 gave a value for 7, and was 0.54 eV off on average (8% of the insulator's calculated gap), mostly too low. That missed our marks, but beat predicting no change between like cases. Against 36 measured valence offsets at insulators, HSE06 was 0.73 eV off on average (36% of their size), mostly too low. That missed our marks, but beat predicting no change between like cases. HSE06's isotropic hyperfine couplings were a median of 22% from 9 measured ones. That missed our marks, but beat predicting no change between like cases. This stack's HSE06 barrier for holes from MoS₂ into amorphous Al₂O₃, as a mean over its interfaces, is 2.48 eV (75%) under one laboratory's measurement, which was probably on sapphire. A 4×4 k-mesh moved r²SCAN's formation energies of seven defects by up to 0.03 eV (about 1%) in a stack on Si that is 12 Å wide, and a Si vacancy's by 0.18 eV (about 5%) in one of 11 Å. The search for forms had one round unless the method says two, and it can miss a lower one, above all in a glass. After one round, a harder search put some charge over 0.1 eV lower in r²SCAN in 18 of 70 random defects, by 0.55 eV on average (19% of those formation energies) and up to 1.3. After two, a third round did so in 8 of 50 others, by 0.47 eV on average (23% of those formation energies) and up to 1.0. A state with fewer than two unpaired electrons had our DFT code's light search for lower electronic states, and its standard one lowered none of 180 such states. In 139 defects, VASP's r²SCAN levels on the same structures differed by 0.02 eV on average (0.8% of the first layer's HSE06 gap).", "notes": ["In HSE06's charge 0 the whole sheet has slid along the film, as only so small a cell allows. That is in its energy.", "In charge +1 it lies 2.3 Å into the amorphous Al₂O₃ from interface 1, monolayer MoS₂ under amorphous Al₂O₃.", "At a level outside the gap of monolayer MoS₂, one of the two charges would in time give its carrier to those bands. It stays at the defect here, since this thin cell's gap is wider or its own atoms hold it."], "conventions": "Edges, levels and orbitals count from each functional's own valence edge of monolayer MoS₂, where that layer comes nearest to the defect. A formation energy has the Fermi level there, and exchanges atoms with H₂ molecules. Atoms keep their numbers in the clean stack. The near atoms' places count from the defect's centre, with z across the layers. Each is at its periodic image nearest that, so a bond may cross the cell's edge. An IAO charge is an atom's charge in our DFT code's intrinsic atomic orbitals. A distortion leaves out any shift of the whole sheet against the film.", "band_edges_eV": {"HSE06": {"monolayer MoS₂": {"valence": 0.0, "conduction": 2.12}, "amorphous Al₂O₃": {"valence": -0.54, "conduction": 4.9}}, "HISS": {"monolayer MoS₂": {"valence": 0.0, "conduction": 2.14}, "amorphous Al₂O₃": {"valence": -1.05, "conduction": 5.45}}, "TASK": {"monolayer MoS₂": {"valence": 0.0, "conduction": 1.76}, "amorphous Al₂O₃": {"valence": -0.03, "conduction": 6.09}}, "r²SCAN": {"monolayer MoS₂": {"valence": 0.0, "conduction": 1.73}, "amorphous Al₂O₃": {"valence": -0.01, "conduction": 4.28}}}, "lowest held charges as the Fermi level rises through the gap of monolayer MoS₂": {"HSE06": ["+1"], "HISS": ["+1"], "TASK": ["+1"], "r²SCAN": ["+1"]}, "charge_transition_levels": [{"charges": "+1/0", "eV": {"HSE06": 3.94, "TASK": 3.99, "r²SCAN": 3.58}, "against monolayer MoS₂": {"over the conduction edge": ["HSE06", "TASK", "r²SCAN"]}, "in_HSE06": {"both_charges_can_be_the_lowest": false, "mass_weighted_distortion_angstrom_root_u": 5.0, "note": "The two charges differ in their bonds, so the distortion and any relaxation energy include that rebonding, which may have a barrier.", "from the edges of monolayer MoS₂, eV": {"over_valence": 3.94, "under_conduction": -1.82}, "from the edges of amorphous Al₂O₃, eV": {"over_valence": 4.47, "under_conduction": 0.96}, "at the fixed atoms of charge 0": {"vertical_level_eV": 0.8, "relaxation_energy_eV": 3.13}, "eV in a cell of twice the area": 3.93}}, {"charges": "+1/−1", "eV": {"HSE06": 2.9, "HISS": 2.97, "TASK": 2.83, "r²SCAN": 2.58}, "against monolayer MoS₂": {"over the conduction edge": ["HSE06", "HISS", "TASK", "r²SCAN"]}, "in_HSE06": {"both_charges_can_be_the_lowest": true, "mass_weighted_distortion_angstrom_root_u": 7.8, "note": "The two charges differ in their bonds, so the distortion and any relaxation energy include that rebonding, which may have a barrier.", "from the edges of monolayer MoS₂, eV": {"over_valence": 2.9, "under_conduction": -0.78}, "from the edges of amorphous Al₂O₃, eV": {"over_valence": 3.44, "under_conduction": 2.0}, "eV in a cell of twice the area": 2.93}}, {"charges": "0/−1", "eV": {"HSE06": 1.87, "TASK": 1.67, "r²SCAN": 1.57}, "against monolayer MoS₂": {"in the gap": ["HSE06", "TASK", "r²SCAN"]}, "in_HSE06": {"both_charges_can_be_the_lowest": false, "mass_weighted_distortion_angstrom_root_u": 5.0, "note": "The two charges differ in their bonds, so the distortion and any relaxation energy include that rebonding, which may have a barrier.", "from the edges of monolayer MoS₂, eV": {"over_valence": 1.87, "under_conduction": 0.25}, "from the edges of amorphous Al₂O₃, eV": {"over_valence": 2.4, "under_conduction": 3.03}, "eV in a cell of twice the area": 1.92}}], "U = E(q+1) + E(q−1) − 2E(q), in eV, by q": {"0": {"HSE06": -2.07, "TASK": -2.32, "r²SCAN": -2.01}}, "charge_states": [{"charge": "+1", "formation_energy_eV": {"HSE06": -2.57, "HISS": -2.65, "r²SCAN": -2.13}, "in_HSE06": {"net_spin_moment_mu_B": 0, "atoms": [{"atom": "H211", "bonds_angstrom": {"O152": 0.982}, "iao_charge": 0.41}], "new_bonds_angstrom": {"O152–H211": 0.98}, "largest_move_of_a_host_atom_angstrom": {"within 5 Å": 0.27, "beyond": 0.1}, "included_correction_for_periodic_images_eV": 0.14, "near_atoms_angstrom": {"S13": [1.18, -0.83, -1.16], "S15": [-0.41, 1.91, -1.14], "O134": [-0.26, -1.4, 1.89], "S43": [-2.0, -0.83, -1.16], "O127": [1.55, 0.85, 2.03], "O152": [-1.42, 1.2, 2.11], "Al90": [-1.68, -0.58, 2.46], "Mo26": [1.16, 1.0, -2.7], "Al88": [1.63, -0.87, 2.53], "Al63": [0.24, 1.9, 2.49], "Mo12": [-0.41, -1.74, -2.7], "Mo48": [-2.01, 1.01, -2.68], "S27": [2.76, 1.9, -1.2], "S4": [-0.42, -3.54, -1.16], "H211": [-2.02, 1.74, 2.67], "H205": [-3.51, -1.15, 0.99], "H206": [2.82, 2.6, 0.77]}}, "change of HSE06's formation energy in a cell of twice the area, eV": 0.02, "higher_forms_without_the_electronic_search": {"HSE06": [{"eV_higher": 0.14, "net_spin_moment_mu_B": 0, "new_bonds_angstrom": {"Al64–O137": 1.94, "O136–H211": 0.96}}], "r²SCAN": [{"eV_higher": 0.14, "net_spin_moment_mu_B": 0, "new_bonds_angstrom": {"Al64–O137": 1.94, "O136–H211": 0.96}}, {"eV_higher": 0.35, "net_spin_moment_mu_B": 0, "new_bonds_angstrom": {"Al82–O137": 2.25, "Al99–O135": 2.05, "O134–H211": 0.97}, "broken_bonds_angstrom": {"Al88–O134": 2.78}}]}}, {"charge": "0", "formation_energy_eV": {"HSE06": 1.36, "r²SCAN": 1.46}, "in_HSE06": {"net_spin_moment_mu_B": 1, "atoms": [{"atom": "H211", "bonds_angstrom": {"S13": 1.379}, "iao_charge": 0.13}, {"atom": "Mo23", "bonds_angstrom": {"S11": 2.362, "S25": 2.368, "S14": 2.369, "S24": 2.397, "S10": 2.401, "S13": 2.721}, "iao_charge": 0.41, "iao_charge_in_the_clean_stack": 0.41}], "new_bonds_angstrom": {"S13–H211": 1.38}, "largest_move_of_a_host_atom_angstrom": {"within 5 Å": 0.58, "beyond": 0.41}, "hirshfeld_spins": {"Mo23": 0.68, "S13": 0.11}, "hyperfine_couplings_MHz": [{"atom": "H211", "isotope": "H-1", "isotropic": 195.9, "principal_values": [194.4, 194.8, 198.3]}, {"atom": "S13", "isotope": "S-33", "isotropic": 126.9, "principal_values": [116.3, 127.1, 137.2]}, {"atom": "Mo23", "isotope": "Mo-95", "isotropic": 43.3, "principal_values": [8.1, 37.2, 84.7]}, {"atom": "Mo26", "isotope": "Mo-95", "isotropic": 6.4, "principal_values": [2.5, 7.1, 9.7]}], "localised_orbitals": [{"eV": 0.73, "spin": "up", "filling": 1.0, "share_on_the_near_atoms": 0.31, "largest_shares": {"Mo23": 0.37, "S13": 0.1, "H211": 0.07}}], "included_correction_for_periodic_images_eV": 0.0, "near_atoms_angstrom": {"H211": [0.0, 0.0, 0.0], "S13": [0.83, -0.48, -0.99], "O152": [-1.21, 1.0, 1.83], "O134": [-0.16, -1.53, 1.91], "S15": [-0.65, 2.21, -1.15], "S43": [-2.24, -0.56, -1.17], "O127": [1.63, 0.78, 2.08], "Al90": [-1.58, -0.56, 2.42], "Al63": [0.2, 1.77, 2.45], "Mo26": [0.94, 1.28, -2.66], "Mo12": [-0.64, -1.47, -2.67], "Al88": [1.66, -0.96, 2.55], "S4": [-0.64, -3.3, -1.15], "S27": [2.57, 2.18, -1.2], "Mo48": [-2.22, 1.28, -2.69], "H205": [-3.45, -1.15, 1.0], "H206": [2.84, 2.55, 0.82], "Mo23": [2.61, -1.51, -2.77], "S14": [0.97, -0.56, -4.19], "S10": [2.58, -3.3, -1.17], "S24": [4.15, -0.59, -1.18], "S11": [2.54, -3.35, -4.25], "S25": [4.18, -0.56, -4.28]}}, "change of HSE06's formation energy in a cell of twice the area, eV": 0.01}, {"charge": "−1", "formation_energy_eV": {"HSE06": 3.23, "HISS": 3.3, "r²SCAN": 3.03}, "in_HSE06": {"net_spin_moment_mu_B": 0, "atoms": [{"atom": "H211", "bonds_angstrom": {"S13": 1.383}, "iao_charge": 0.05}], "new_bonds_angstrom": {"S13–H211": 1.38, "Al58–O141": 2.11, "Al99–O135": 2.1}, "largest_move_of_a_host_atom_angstrom": {"within 5 Å": 0.48, "beyond": 0.5}, "included_correction_for_periodic_images_eV": -0.03, "near_atoms_angstrom": {"H211": [-0.05, 0.02, -0.07], "S13": [0.91, -0.52, -0.9], "S15": [-0.51, 2.14, -1.14], "S43": [-2.11, -0.63, -1.17], "O134": [-0.21, -1.56, 1.98], "O152": [-1.29, 1.02, 1.95], "O127": [1.55, 0.79, 2.13], "Al90": [-1.62, -0.58, 2.46], "Al63": [0.13, 1.8, 2.49], "Mo26": [1.06, 1.18, -2.64], "Mo12": [-0.48, -1.52, -2.66], "Al88": [1.57, -0.96, 2.56], "S4": [-0.48, -3.37, -1.17], "Mo48": [-2.08, 1.21, -2.69], "S27": [2.73, 2.09, -1.21], "H205": [-3.49, -1.11, 1.02], "H206": [2.84, 2.62, 0.82]}}, "change of HSE06's formation energy in a cell of twice the area, eV": 0.06, "higher_forms_without_the_electronic_search": {"HSE06": [{"eV_higher": 0.03, "net_spin_moment_mu_B": 0, "new_bonds_angstrom": {"S15–H211": 1.38, "Al99–O135": 2.1}}], "r²SCAN": [{"eV_higher": 0.04, "net_spin_moment_mu_B": 0, "new_bonds_angstrom": {"S15–H211": 1.4}}, {"eV_higher": 0.08, "net_spin_moment_mu_B": 0, "new_bonds_angstrom": {"S4–H211": 1.41}}, {"eV_higher": 0.14, "net_spin_moment_mu_B": 0, "new_bonds_angstrom": {"S43–H211": 1.41, "Al99–O135": 2.12}}, {"eV_higher": 0.52, "net_spin_moment_mu_B": 0, "new_bonds_angstrom": {"S43–H211": 1.34, "Al49–O129": 2.15, "Al99–O135": 2.09}, "broken_bonds_angstrom": {"Mo12–S43": 3.19}}]}}], "charges_tried_and_not_held": {"HISS": {"0": "the charge or a change of bonds went elsewhere in the stack"}}, "agreement_of_the_functionals": {"values_of_U_of_one_sign": "1 of 1", "formation_energies_of_one_sign": "3 of 3"}, "run_times": ["r²SCAN relaxation in our DFT code, 29 runs (210 to 211 atoms): 71 to 1,767 s each on 16 vCPUs (AMD EPYC, AMD EPYC 9755, Intel Xeon).", "search of the defect's forms with the learned potential PET-MAD, 2 runs (211 atoms): 335 to 369 s each on 16 vCPUs (AMD EPYC, Intel Xeon).", "r²SCAN single point with a search for lower states in our DFT code, 4 runs (210 to 211 atoms): 178 to 775 s each on 16 vCPUs (AMD EPYC, Intel Xeon).", "r²SCAN rough single points on the proposed forms in our DFT code, 7 runs (211 atoms): 17 to 157 s each on 16 vCPUs (AMD EPYC, Intel Xeon, Intel Xeon 6975P-C).", "relaxations with a learned potential, and not DFT, 6 runs (211 atoms): 6 to 17 s each on one shared H100.", "HSE06 relaxation in our DFT code, 6 runs (210 to 211 atoms): 409 to 973 s each on 16 vCPUs (AMD EPYC, Intel Xeon).", "HSE06 single point with a search for lower states in our DFT code (210 atoms): 40 s on one H200.", "HSE06 single point with a search for lower states in our DFT code, 4 runs (211 atoms): 1,183 to 3,009 s each on 16 vCPUs (AMD EPYC, Intel Xeon, Intel Xeon 6975P-C).", "HISS single point with a search for lower states in our DFT code, 3 runs (211 atoms): 1,364 to 4,914 s each on 16 vCPUs (AMD EPYC, Intel Xeon).", "HISS single point with a search for lower states in our DFT code (210 atoms): 93 s on one H200.", "TASK single point with a search for lower states in our DFT code, 4 runs (210 to 211 atoms): 243 to 371 s each on 16 vCPUs (AMD EPYC, Intel Xeon 6975P-C).", "HSE06 relaxation in our DFT code (420 atoms): 94 s on one H200.", "HSE06 relaxation in our DFT code, 3 runs (421 atoms): 919 to 1,653 s each on 32 vCPUs (AMD EPYC, Intel Xeon)."]}